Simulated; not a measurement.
{"formula": "SrPb2PtO6", "space_group": "P2_1/c", "property": "plasma frequency and Fermi velocity", "method": {"name": "r²SCAN", "program": "The DFT code and BoltzTraP2 26.3.1", "known_error": "In our tests on 28 metals, its plasma frequencies missed the measured ones by 13% in the median and were mostly too high, most of all in the magnets Fe and FeSn, at 1.7 and 2.6 times the measured."}, "notes": ["BoltzTraP2 interpolated the bands from 4059 irreducible k-points. The sums over the Fermi surface are at 300 K, without spin–orbit coupling. The plasma frequency is Drude's, unscreened. All electrons are taken to have one mean free path λ, which isn't calculated. Correlations that make electrons heavier are left out."], "caution": "Some of these results are doubtful; see the notes after them.", "structure": {"cell": {"a": 5.64, "b": 6.237, "c": 9.96, "beta": 123.81}, "sites": [["Sr", "2a", 0, 0, 0], ["Pb", "4e", 0.2163, 0.0326, 0.7239], ["Pt", "2d", 0.5, 0, 0.5], ["O", "4e", 0.1773, 0.1586, 0.4794], ["O", "4e", 0.2155, 0.7388, 0.8872], ["O", "4e", 0.4181, 0.111, 0.2903]], "relaxed_in": "r²SCAN", "starting_structure": "a calculated one from the Alexandria database"}, "values": {"plasma_frequency_eV": 1.48, "rms_fermi_velocity_1e5_m_per_s": 2.45, "resistivity_times_mean_free_path_1e-16_ohm_m2": 58.6, "lowest_plasma_frequency_eV": 0.93, "highest_plasma_frequency_eV": 1.74, "resistivity_times_mean_free_path_along_best_axis_1e-16_ohm_m2": 41.4, "resistivity_times_mean_free_path_along_worst_axis_1e-16_ohm_m2": 123}, "ground_state": {"method": "r²SCAN", "program": "dft", "energy_above_hull_meV_per_atom": 72, "magnetic_order": "none"}, "notes_on_the_results": {"notes": ["The plasma frequency is 1.74 eV along b, 1.63 at 7° from a and 0.93 at 7° from the normal to the ab plane, with a root mean square of 1.48. On their own k-mesh, these sums have 0.20 states per eV and atom at the Fermi level.", "The resistivity times λ is 41.4 × 10⁻¹⁶ Ω m² along b, 52.9 at 8° from a and 123 at 8° from the normal to the ab plane, with a harmonic mean of 58.6.", "In this method it has few carriers, whose number rests on a slight overlap of the bands, so these figures are only rough."]}, "run_times": {"this_property": ["r²SCAN single point with band energies, 13 runs (20 atoms, 160 k-points): from 22 s (bands at 320 k-points) to 2.6 min (bands at 1,015 k-points) on 16 vCPUs (Intel Xeon), summing to 11 min.", "BoltzTraP2, band interpolation and Boltzmann transport, 4 runs (20 atoms, 4 bands): from 3 s (78 irreducible k-points) to 9 s (1,456 irreducible k-points) on 4 vCPUs (AMD EPYC), summing to 19 s.", "BoltzTraP2, band interpolation and Boltzmann transport (20 atoms, 4 bands, 4,059 irreducible k-points): 58 s on 32 vCPUs (AMD EPYC).", "Together these used 3.5 vCPU-hours."]}}